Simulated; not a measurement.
{"formula": "Mg2SiO4", "space_group": "Pnma", "property": "point defect", "of": {"defect": "N on O's site", "site": ["O", "4c", 0.4085, 0.25, 0.2659]}, "method": {"name": "r²SCAN supercell at one k-point, searched from several starting structures in PBEsol, relaxed in VASP, given its energies by single points in our DFT code, corrected for its size, and set against HSE06's band edges", "program": "VASP 6.6.1 for the supercells' structures, with our DFT code for their energies, our DFT code for the band edges and the permittivity, and pydefect 0.10.1 for the correction", "known_error": "Twenty-four acceptors' levels were 0.26 eV from measured ones on average, and mostly too deep; formation energies were 0.5 eV off for Schottky and Frenkel pairs, nearly all in halides, and a like calculation of neutral oxygen vacancies was 0.8 eV off. All those tests but the oxygen vacancies' had VASP's energies for the supercells, and not our DFT code's. The cells weren't relaxed again in our DFT code, which would usually change the energies only slightly. A capture's relaxation and emission peak are more sensitive to that."}, "notes": ["Each charge's spin was chosen in PBEsol, at a k-point that splits degenerate levels, so a higher one may be the true one. Only the nearest neighbours are listed, so longer bonds may be left out. HSE06 often makes so wide a gap too narrow, by a few tenths of an eV or, in the widest, by over 2 eV, so levels may lie further from one edge or both than is given, and one just inside the true gap may be missed. The edges' error also passes into the formation energies of charged states, and of those with a shallow or localised carrier.", "The remaining notes are on the crystal's structure and ground state.", "The gap in r²SCAN is typically 20 to 30% too narrow, by our tests."], "caution": "The crystal's structure or ground state is in some doubt; see the notes after the results.", "structure": {"cell": {"a": 10.184, "b": 5.974, "c": 4.752}, "sites": [["Mg", "4a", 0, 0, 0], ["Mg", "4c", 0.2232, 0.25, 0.4913], ["Si", "4c", 0.4062, 0.25, 0.9259], ["O", "4c", 0.0535, 0.25, 0.7221], ["O", "4c", 0.4085, 0.25, 0.2659], ["O", "8d", 0.163, 0.5326, 0.2764]], "relaxed_in": "r²SCAN", "starting_structure": "a measured one from the Crystallography Open Database"}, "values": {"host_band_gap_eV": 6.7, "stable_charges": [1, 0, -1], "transition_levels": [{"charges": "+1/0", "above_valence_band_eV": 1.1, "below_conduction_band_eV": 5.59}, {"charges": "0/-1", "above_valence_band_eV": 2.86, "below_conduction_band_eV": 3.84}], "formation_energy_with_fermi_level_at_valence_band_top_eV": {"+1": null, "0": 2.72, "-1": 5.57}, "formation_energy_with_fermi_level_in_mid_gap_eV": 2.23, "growth_for_these_energies": {"favours_the_defect": "most", "chemical_potentials_from_elements_at_0_K_eV": {"N": -1.03, "O": -4.02}, "in_equilibrium_with": ["N₂ gas at 1000 K and 1 bar", "solid MgO from the Materials Project", "solid Si₃N₄ from the Materials Project"]}, "unpaired_electrons": {"+1": null, "0": 1, "-1": 0}, "capture_of_a_carrier": {"charge_before": 0, "captures": "electron", "zero_phonon_line_eV": 3.84, "relaxation_energy_eV": null, "mean_phonon_energy_meV": null, "huang_rhys_factor": null, "classical_barrier_to_nonradiative_capture_eV": null, "emission_peak_if_radiative_eV": null, "emission_width_at_300_K_eV": null}}, "ground_state": {"method": "r²SCAN", "program": "our DFT code", "energy_above_hull_meV_per_atom": 0, "magnetic_order": "none"}, "notes_on_the_results": {"notes": ["Charges from +1 to −1 were calculated, in a supercell of 112 atoms whose images lie 11.2 Å apart. There, at one mean-value k-point, away from Γ, VASP relaxed ten defect structures with PBEsol, and then, with r²SCAN, the best at each charge that the defect held. A relaxation stops, often at its first step in the second functional, once it is predicted to gain under 4 meV more in the first or 8 meV in the second, and that gain is counted. One that runs out of steps may have up to 50 meV left. The size correction (after Kumagai and Oba) uses a static permittivity of 6.7 to 7.2 by axis. Of three sites it is on the one that is lowest at a charge of −1, by 0.30 and 0.30 eV in PBEsol. Its other charges were started only there, and on another site its levels may differ.", "Aligned by the mean electrostatic potential, HSE06's valence-band top lies 0.86 eV below r²SCAN's, and its conduction-band bottom 0.19 eV above r²SCAN's, whose gap is 5.65 eV with the supercell's settings. Unless it is said below, a deep level stays put while those edges move, so its depth changes by that edge's shift.", "The formation energies and levels are from single points in our DFT code with r²SCAN, at the same k-point, on the structures that VASP relaxed: the perfect cell's and the defect's at charges of +1, 0 and −1. The elements' energies are our DFT code's too, as the chemical potentials are. The structures, the spins, the orbitals that decide which states count and the relaxation that follows a capture are VASP's. So are r²SCAN's own gap and band edges above.", "At a charge of −1, it has 1 Si at 1.62 Å and 3 Mg at 2.01 to 2.07 Å, where O had 1 Si at 1.62 Å and 3 Mg at 2.08 to 2.17 Å. At a charge of 0, with one unpaired electron and 75% of the atoms' spin on one N, it has 1 Si at 1.68 Å and 3 Mg at 2.12 to 2.15 Å, where O had 1 Si at 1.62 Å and 3 Mg at 2.08 to 2.17 Å. At a charge of +1, with two unpaired electrons and 71% of the atoms' spin on one N, it has 1 Si at 1.74 Å and 3 Mg at 2.24 to 2.38 Å, where O had 1 Si at 1.62 Å and 3 Mg at 2.08 to 2.17 Å.", "At a charge of 0 the defect can capture an electron from the conduction-band bottom, which frees 3.84 eV. The energy that the atoms then give to phonons is too sensitive to the small forces that were left on the initial structure, so it isn't given, and nor is what follows from it. Any error in HSE06's gap passes into these energies.", "N₂ and O₂ are taken as no richer than at 1000 K and 1 bar, and all else is at 0 K. With the Fermi level less than 1.12 eV below the conduction-band bottom its energy is below zero, so it would form until it had pushed the Fermi level back.", "With two or more holes, this defect may have a lower structure than the search found, since the atoms around it can then bond or move in more ways than were tried. So the values that this is likeliest to change aren't given, and the others are for the structures that were found.", "The remaining notes are on the crystal's structure and ground state.", "Only estimates put some other structures of this formula higher, so one may still be lower. They rest partly on a stored DFT result in ABINIT's r²SCAN, shifted by a fit to the scale of our DFT code's r²SCAN, and partly on structures that a learned potential relaxed, and DFT didn't."]}, "run_times": {"this_property": ["Our DFT code, r²SCAN single point, 5 runs: from 11 s (28 atoms, 36 k-points) to 69 s (112 atoms, 1 k-point, spin-polarised, charged cell) on 4 vCPUs, summing to 3.1 min.", "Our DFT code, HSE06 single point (28 atoms, 16 k-points): 35 s on 16 vCPUs (AMD EPYC).", "Our DFT code, r²SCAN single point with band energies (28 atoms, 90 k-points, bands at 4 k-points): 19 s on 4 vCPUs (AMD EPYC).", "Our DFT code, r²SCAN DFPT Γ-point phonons, permittivity and Born charges with their ground state (28 atoms, 36 k-points, further k-points of its own for the field's response): 73 s on 16 vCPUs (Intel Xeon).", "pydefect, finite-size charge corrections, 11 runs: 2 to 3 s each on 4 vCPUs (AMD EPYC), summing to 26 s.", "Its runs, timed or not, include those on the perfect crystal, and any on an element, but not those behind its hull of competing phases."]}}